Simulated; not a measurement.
{"formula": "La2AgAu3", "space_group": "Fmmm", "property": "orbital make-up of the electronic states", "method": {"name": "r²SCAN, with Löwdin's projections of the states", "program": "our DFT code", "known_error": "In our tests on 61 crystals, our DFT code and VASP agreed within 0.05 eV on a centre and 1 point on a share nine times in ten, but another choice of orbitals often changes a share by 10 to 60% of itself, and typically moves a centre by 0.1 eV, or by 0.3 for an early metal's d and 0.7 for a metal's p."}, "notes": ["Our DFT code projects the states on free atoms' orbitals, made orthogonal by Löwdin's method, and our own script averages over energy, so counts and shares are approximate.", "A shell's centre is the mean energy of the middle 80% of its filled states, over all its element's atoms, and its marks are the means around their 10% and 90% points. Its count includes its share of the bonds, so a formally empty shell has one too.", "Energies are from the Fermi level, and states are counted down to −12 eV, or −17 for La 5d. A shell may have gaps between its marks, so its centre is a mean and needn't be a level. Weight in a distant band can pull a mark far out, and the centre too.", "Densities of states are of both spins, and are converged to about 5%, except beside narrow peaks and in dips. Those at the Fermi level are averaged over about 0.1 eV, so beside a steep edge they take in its tail.", "The rest of the states lies in shells that aren't named, such as most elements' outer s, or in no orbital, as between the atoms. Most metals' empty p shells aren't projected on, so their neighbours' counts and shares take in part of that weight.", "The d shell of La is wide enough to take in part of the neighbours' states, so its weight in the filled states and at the Fermi level can be too high.", "The f shell of La is empty in the free atom, so its count is mixed in from other states, and its weight in the filled states and at the Fermi level depends much on the projection.", "These states are calculated without spin–orbit coupling, which would split Au 5d."], "values": {"filled_shells": {"La 5d": {"electrons_per_atom": 2.2, "centre_eV": -2.58, "lower_mark_eV": -5.9, "upper_mark_eV": -0.2}, "La 4f": {"electrons_per_atom": 0.2, "centre_eV": -2.17, "lower_mark_eV": -5.5, "upper_mark_eV": -0.1}, "Ag 4d": {"electrons_per_atom": 9.8, "centre_eV": -5.08, "lower_mark_eV": -6.0, "upper_mark_eV": -3.7}, "Au 5d": {"electrons_per_atom": 9.6, "centre_eV": -4.69, "lower_mark_eV": -5.9, "upper_mark_eV": -3.5}}, "states_at_the_fermi_level_per_eV_per_atom": 0.74, "mean_states_per_eV_per_atom_in_ranges_from_the_fermi_level": {"−1.5 to 0 eV": 0.4, "−0.3 to 0 eV": 0.77, "0 to 0.3 eV": 0.75, "0 to 1.5 eV": 0.85}, "shares_at_the_fermi_level_percent": {"La 5d": 57, "La 4f": 7, "Au 5d": 4, "Ag 4d": 1, "the rest": 31}, "states_at_the_fermi_level_per_eV_per_atom_of_its_element": {"La 5d": 1.26, "La 4f": 0.16, "Ag 4d": 0.038, "Au 5d": 0.06}}, "structure": {"cell": {"a": 7.447, "b": 9.51, "c": 16.504}, "sites": [["La", "8f", 0.25, 0.25, 0.25], ["La", "8g", 0.2482, 0, 0], ["Ag", "8i", 0, 0, 0.3333], ["Au", "8i", 0, 0, 0.1681], ["Au", "16m", 0, 0.2476, 0.4161]], "relaxed_in": "r²SCAN", "starting_structure": "a calculated one from the Open Quantum Materials Database"}, "ground_state": {"method": "r²SCAN", "program": "our DFT code", "energy_above_hull_meV_per_atom": 8, "magnetic_order": "none"}, "notes_on_the_results": {"notes": ["Within 1.5 eV of the Fermi level the density of states, per eV and atom and averaged over about 0.1 eV, is highest (1.21) at +1.05 eV. Within 1.5 eV of the Fermi level it is lowest (0.19) at −1.05 eV."]}, "run_times": {"this_property": ["Our DFT code, r²SCAN single point with density of states (12 atoms, 7×7×7 k-mesh, 12×12×12 k-mesh for the density of states): 55 s on 16 vCPUs (AMD EPYC)."]}}